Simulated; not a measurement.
{"film": "TiSi2", "face": "C54-TiSi₂(131)", "precursor": "TiBr4", "co_reactants": ["SiH2I2"], "about": "A calculated cycle of thermal atomic layer deposition (ALD), in growth on one face of the film itself, so it says nothing of nucleation on another material. Its values are calculated, and use a measurement only where they say so. The precursor and the process may never have been tried, and volatility wasn't calculated. * marks an adsorbed species, (g) a gas and (s) a solid. Formulas show which atoms are joined, and no multiple bonds.", "caveat": "In rev-vdW-DF2's tests of this slab with Cl, CO and an adatom, a finer k-mesh than the energies' moved an energy of adsorption by up to 0.01 eV (0.8%), a wider cell (where the site was the same) by 0.008 eV (0.5%), and more held layers by 0.01 eV (0.7%), where the percentages are of those energies' mean size. By rev-vdW-DF2's static energies this ending would take up more Si even at the film's Si-poor limit, so a lone fragment here binds to a face that would probably be partly covered. The film is taken to be this form of the crystal, though it may grow in another, or be amorphous.", "series": ["Thermal ALD on C54-TiSi₂(131) with SiH2I2, in which the metal's precursor changes", "Thermal ALD on C54-TiSi₂(131) from TiBr4, in which the co-reactant changes", "Thermal ALD from TiBr4 and SiH2I2, in which the film or its face changes"], "conditions": "TiBr4 at 10 Pa for 2 s, then SiH2I2 at 100 Pa for 10 s, each followed by 5 s in vacuum.", "method": {"slab": "The slab was cut from the crystal at rev-vdW-DF2's lattice (a = 4.805, b = 8.267, c = 8.541 Å), and is 7.5 Å thick, with its lowest 50% of atoms held and Si and Ti outermost. In rev-vdW-DF2 its surface energy is 10% above that of the lowest face that was tried, (111), at chemical potentials midway between those of the film's equilibria with its two neighbouring solids.", "dft": "Plane-wave PAW DFT in our DFT code. Each adsorbed fragment and each step was calculated alone on a slab about 11 to 14 Å wide. Learned potentials proposed poses and paths, and rev-vdW-DF2 gave the structures and the adsorbates' harmonic vibrations. r²SCAN+rVV10, optB88-vdW and RPBE are single points on those. optB88-vdW is close kin to rev-vdW-DF2, so their agreement shows little. RPBE has no dispersion, and can leave a molecule unbound on those structures, which acts as a false barrier to its landing, so its kinetics means little for bulky precursors.", "network": "The steps were listed by rule: the loss of each ligand, the scissions of small fragments, chosen transfers of H and of ligands, and the ways to volatile products. A step outside that list may be faster. A metal complex or silane that any of our cycles doses is taken only in the pose in which it lands, even where a step makes it on the face. Some have a form that is lower by 0.2 to about 2 eV, so such a step can be far too slow.", "rates": "Harmonic transition-state theory, on the adsorbates' own modes less a saddle's lowest, with those under 50 cm⁻¹ raised to that, and ideal gases with their full entropy. There's no tunnelling, and equivalent paths count once. Diffusion and a molecule's landing in its adsorbed state are assumed to have no barrier. An atom joins or leaves a solid, with no barrier, as a bare adatom. On a flat face a lone one usually lies well above the solid, so the last ligand may leave more easily at a real step or island. A metal atom can also do so with one of the face's O, as at a kink, and in a further run with one halogen. Either can give etching, which may or may not be real. Where DFT's layers of a compound film's own elements, or of Al or Zn, gather into islands, atoms also pass straight between those and the solids, which can speed etching as well as growth, though a step's values are a lone adatom's. Other atoms first have to leave theirs.", "simulation": "Our own mean-field rate equations, with 15 sites a nm² and nothing fitted to measurements, ran from the clean face for up to 100 cycles. Residues can go on building up for thousands, so even a growth that isn't marked as still changing may later fall, or stop. By-products never return, one with a metal, Si or B but no C or H leaves no faster than its vapour pressure in that functional allows (where it isn't also a reactant, and the calculated solids and 100 Pa of O2 can make it up; RPBE's is often many powers of ten above the others', and can give false etching), and the face keeps its structure. In a cycle, residues stay on top and block the face, and a solid that their chemical potentials favour is only noted. The precursor was also run by itself, on the steps that all its cycles on this face share, and once more with its metal's carbides, nitrides, oxides and phosphides free to grow and one atomic layer of the film within reach. Any carbon of its own can also become graphite, with no barrier, in a third such run, and in no other. In those three its own O, and its N except on a nitride, are crowded as its other fragments are. No other solid has a surface of its own, so the model can miss the growth of an oxide that ends a real window. The cycles ended sooner only where they repeated exactly, or were very slow to integrate. Any others are marked as still changing if their deposit varied by over 5% plus 0.005 atoms a nm² in the last 30, unless they swing. A swing's mean can depend on the time steps. The metal and each calculated compound of the film's two elements can grow, with no barrier to nucleation or to mixing, though a bare metal atom reaches a compound only through its pure solid, and one atomic layer of the earlier film can react in each cycle, or in the whole of a reactant's run by itself. Many windows rest on that depth. Si or B that nothing takes up stays adsorbed, so its dose limits itself by assumption. Bare foreign adatoms that are under 1e-20 a site name no solid, unless the face also holds islands of them, or bare carbon chains. A gas whose solids weren't calculated is assumed to have another halide's vapour pressure: TiI3 takes TiBr3's and TiI4 takes TiBr4's. In rev-vdW-DF2 at 300 °C, 37 pairs of one metal's like chlorides, bromides and iodides, of which at least one was under 100 Pa, differed by a mean 0.8 powers of ten (6% of the free energy of vaporisation), and Mo's and Rh's fluorides by up to 4.", "crowding": "A fragment's binding weakens as in DFT's layers of it, or of one with the same two or more atoms other than H, and steeply beyond the densest, which a small cell can make too sharp for a large ligand. Any other, and NH3, is raised by the layer's spreading pressure times its van der Waals footprint, and if it's volatile by at most its binding. Any attraction in DFT's layers is left out, unless single atoms gather into islands. A gas with a calculated vapour pressure counts as volatile above 1e-4 Pa, a sharp switch that can itself start or stop the growth. Only this cycle's own layers lend their curves, so another cycle on this face may crowd the same fragment differently. A molecule that may lie on top of the layer takes almost no room, so one that evaporates slowly can pile up past a layer. A metal complex's saddle is raised as its reactants are, and any other by the mean of its two sides. There are no hydrogen bonds between unlike species, so NH3 and H2O are hindered too much. In 5678 of our rev-vdW-DF2 calculations of a fragment or a saddle in a layer of another, made after this rule was chosen, the mean rise was 0.52 eV, and 0.80 eV by this rule, whose mean error was 0.50 eV (77% of the rises' mean size). 40% of those layers were of O, CO, Cl or F, and 75% on pure metals. A full layer can jam, since a step's products need their whole size in it, which can give a false lack of growth. Growth can be very sensitive to those sizes: making one residue 7% smaller cut one cycle's a hundredfold, and giving fragments that differ only in H their own sizes, in place of one, moved some onsets by over 200 K, in several functionals alike. The model also assumes that H crowds only H, that bare metal atoms crowd only each other, that a co-reactant's own O, N, halogen, Si, B, Al or Zn species crowd only each other (but for O beside a halide or oxide precursor), and that all the rest crowd each other. In DFT's layers those groups do crowd each other. The assumption stands in for a real layer's defects and for reactions on top of it, so the groups' amounts can add up to more than a real face holds. One further run has a single group."}, "checks_against_measurements": ["This model missed our pass mark against published processes (70% of each outcome right, and temperatures within 50 K, better than guessing their median and 75% in order). So did an earlier version, whose cases guided its changes. It ran at its own doses, on flat faces, and is fitted to no case, but wasn't built blind to any. Growth counted, self-limited or not, at any temperature that the paper tried, unless one foreign solid stayed favoured. The figures are rev-vdW-DF2's. Its new cases are too few for a pass. Of 6 processes that grew the metal, it grew it in 3, but all of those are just old cases with one more dose. In 6 that grew an oxide or a nitride, it grew no metal, but nothing else either. For 7 precursors, its temperatures of decomposition were a mean 219 K from the published ones (42% of the absolute temperature; +162 K with its sign), or 120 K (23%; +40 K) if their carbon can become graphite, against 85 K for guessing their median. Many of the published ones are only upper bounds, and one is disputed. On the old cases, which are no test of the changes, it grew the metal in 19 of the 24 that did (RPBE in 4, and rev-vdW-DF2 in 2 if every adsorbate crowds every other), and wrongly in 3 of the 11 that didn't. It was off by 78 K (16%; +58 K) in 18 lowest reported temperatures of growth, against 47 K for guessing, and by 267 K (50%; +255 K) in 8 of decomposition, or 126 K (24%; +37 K) with graphite, against 86 K. Temperatures outside 50 to 650 °C count as those ends, and without graphite 9 of the 15 precursors didn't decompose below 650 °C. Most of the processes that grew the metal burn the ligands of Ru, Rh or Ir, and none confirms the model's growth from a chloride, or of a silicide or an aluminide.", "The model also missed our pass mark on published processes for Co, Cu, Ni, Pt, W and four nitrides, with no silicide or aluminide among them. They were listed beforehand, but the model was then changed after runs on closely related cycles, and a few weren't calculated. In rev-vdW-DF2 it grew the metal in 13 of 15 that did (7 if every adsorbate crowds every other, and 4 in RPBE), though two of those were only a Cu precursor's own decomposition. The count stayed at 13 until more of nitrogen's steps were added, which made it 14, but that came after these results had been seen, so the gain is no test. It grew the metal in just 2 of 12 more that had been set aside as poorer tests. It grew a conducting nitride in 2 of 10 that did, and only from 450 °C. Of 28 that gave an oxide, another nitride or nothing, it wrongly grew the conductor in 11 (4 with that crowding), and nothing in 14. With O₂ or O₃ as the only co-reactant, all 12 processes of Co, Cu, Ni and W really gave oxides, but it gave the metal in 7. It was off by a mean 122 K (23% of the absolute temperature; +89 K with its sign) in 11 lowest reported temperatures of growth, most of all on the nitrides, against 79 K for guessing their median. In 11 temperatures of decomposition, many only bounds and none on Cu or Ni, it was off by 264 K (51%; +264 K), or 135 K (26%; +84 K) with graphite, against 66 K. Those figures count as 650 °C the 2 that didn't grow below that, and the 7 that didn't decompose (1 with graphite).", "Against the tabulated enthalpies of 26 whole reactions of 12 precursors (halides, carbonyls and RuO₄), for each molecule of precursor, the mean absolute error was 1.57 eV (47% of the mean size) in rev-vdW-DF2, 1.59 (47%) in r²SCAN+rVV10, 1.94 (57%) in optB88-vdW and 1.76 (52%) in RPBE. Every one was too far uphill in every method, so the methods' spread doesn't show this error. VASP repeated three of them in all but RPBE, and was a further 0.05 to 0.36 eV uphill (2% to 13% of the error). In rev-vdW-DF2, 93 differences between them of over 0.3 eV (5.1 on average) were 15% off, and 95% had the right sign. So rev-vdW-DF2 missed our pass mark (0.5 eV and 15%). For 3 that burn two precursors' ligands, the mean absolute error was 5.53 eV (8.9% of the mean size) in rev-vdW-DF2, 4.46 (7.1%) in r²SCAN+rVV10, 5.67 (9.1%) in optB88-vdW and 4.88 (7.8%) in RPBE. So rev-vdW-DF2 missed our pass mark (the same).", "Against 15 barriers of small molecules on Ru, Rh, Ir and NiAl, derived from measurements (three are those of functionals that match molecular beams, one of them RPBE), the mean absolute error was 0.41 eV (46% of the mean size) in rev-vdW-DF2, 0.50 (55%) in r²SCAN+rVV10, 0.35 (39%) in optB88-vdW and 0.16 (18%) in RPBE. On average rev-vdW-DF2 put the 7 from the gas 0.56 eV (77%) too low, the 5 splittings on the surface 0.29 eV (31%) too low and the 3 recombinations 0.28 eV (22%) too high. In rev-vdW-DF2, 29 differences between them of over 0.2 eV (0.87 on average) were 58% off, and 86% had the right sign. So rev-vdW-DF2 missed our pass mark (0.2 eV and 25%, with differences under 50% off and 85% right in sign). RPBE met it. Trends between faces are barely tested. No measured case had a halogen, a precursor or a large ligand, or was on Mo or a silicide.", "Against 9 binding energies of H, O and small molecules on Ru, Rh and Ir, derived from measurements, the mean absolute error was 0.33 eV (29% of the mean size) in rev-vdW-DF2, 0.49 (43%) in r²SCAN+rVV10, 0.33 (29%) in optB88-vdW and 0.29 (25%) in RPBE. In rev-vdW-DF2, all of them were too strong. RPBE's error is mostly that of NH₃ and two alkanes, which it binds too weakly or not at all. In rev-vdW-DF2, 7 differences between them of over 0.2 eV (0.61 on average) were 25% off, and 100% had the right sign. So rev-vdW-DF2 missed our pass mark (0.2 eV and 25%, with differences under 50% off and 85% right in sign). Trends between faces are barely tested. No measured case had a halogen, a precursor or a large ligand, or was on Mo or a compound."], "this_network": {"fragments": 48, "steps": {"with a saddle": 50, "with no saddle on their lowest proposed path": 9, "with an estimated top": 3, "dropped, since a fragment of theirs falls apart by itself": 5, "left out for want of a value": 1}, "layers": 7, "left_out": ["SiI* + H* → HI* + Si*"]}, "how_steps_are_given": "Each functional's list is the reaction energy and the barrier (electronic, in eV), and log10 of the rate constant per second at 200, 300 and 400 °C. All are for the bare face, and count from reactants that lie apart, so crowding changes them. A rate is the constant times each reactant's coverage, and a landing's is for one site at its dose's pressure. The bonds and the prefactor are rev-vdW-DF2's, and the prefactor goes with the electronic barrier at 300 °C. The lists of fastest steps rank only scissions, chosen transfers and desorption, and not additions or most other reverse steps, which may be faster.", "cycle": {"simulation": "rev-vdW-DF2's at 400 °C", "outcome": "self-limited growth", "its last cycle's balance for each Ti atom, to two figures, without traces but with side reactions, which an endless supply of gas can make huge": "4.1 TiBr4(g) + 5700 SiH2I2(g) → TiSi2(s) + 3.1 TiBr3(g) + 0.058 SiBr4(g) + 0.052 SiBrI3(g) + 3 SiI4(g) + 2.2 SiHI3(g) + 2.9 SiBr2(g) + 5700 SiI2(g) + 0.27 SiH3I(g) + 5700 H2(g) + 0.88 I2(g) + 1.1 HBr(g) + 0.051 HI(g) + 0.18 I(g)", "doubt": "For its gases to leave at 400 °C, the model's crowding has to weaken their binding: TiBr3's by at least 1.9 eV, SiI4's by at least 1.9 eV and I2's by at least 1.9 eV. On a real face they may stay, or react in another way.", "route": "One closed route along that cycle's net flows, for one unit of TiSi2. Others run beside it, so its net reaction needn't be the balance.", "net": {"reaction": "TiBr4(g) + 8 SiH2I2(g) → TiSi2(s) + 4 SiI4(g) + 2 SiBr2(g) + 8 H2(g)", "electronic energy, and free energy at 200, 300 and 400 °C with each gas at 1 bar, in eV": {"rev-vdW-DF2": [2.39, -0.04, -0.48, -0.93], "r²SCAN+rVV10": [3.46, 1.03, 0.59, 0.14], "optB88-vdW": [2.9, 0.47, 0.04, -0.42], "RPBE": [3.45, 1.02, 0.58, 0.12]}, "agreement": "The functionals disagree on the sign at 300 °C, where they differ by up to 1.07 eV, or 253% of its mean size.", "by_other_methods": {"about": "Enthalpy at 298 K, partly from measurement. The gases and the solid's free atoms are in each method, in Gaussians, with rev-vdW-DF2's vibrations. The atoms condense by their elements' measured enthalpies of sublimation (CRC Handbook, 2000), and a compound forms from its elements in rev-vdW-DF2. It has no spin–orbit coupling, whose lowering of a heavy atom would put deposition further downhill. No rate or simulation uses it. Against the tabulated enthalpies of 12 reductions of gaseous halides and oxides by H₂, the mean absolute error was 0.46 eV (20% of the mean size) in ωB97M-V, 0.55 (23%) in ωB97M(2) and 0.35 (15%) in CCSD(T). So ωB97M-V missed our pass mark (0.5 eV and 15%). On the 26 reactions by which the slabs' methods were checked, the mean absolute error was 0.72 eV (21% of the mean size) in ωB97M-V, 0.85 (25%) in ωB97M(2) and 0.32 (9.4%) in CCSD(T). On the 3 that burn ligands, the mean absolute error was 1.68 eV (2.7% of the mean size) in ωB97M-V, 1.68 (2.7%) in ωB97M(2) and 0.32 (2.1%) in CCSD(T) (on the 1 that gave a value). No scored case had Rh or Ir.", "enthalpy_at_25_°C_eV": {"CCSD(T)": 2.2, "ωB97M-V": 1.68, "ωB97M(2)": 2.32}}}, "doses": [{"dose": "TiBr4", "sum": "TiBr4(g) + 3 Br* + 2 Si* → TiBr3* + 2 SiBr2(g)", "steps": [{"step": "TiBr4(g) → TiBr4*", "rev-vdW-DF2": [-3.56, 0.0, 3.6, 3.6, 3.5], "r²SCAN+rVV10": [-3.77, 0.0, 3.6, 3.6, 3.5], "optB88-vdW": [-3.51, 0.0, 3.6, 3.6, 3.5], "RPBE": [-1.71, 0.0, 3.6, 3.6, 3.5]}, {"step": "TiBr4* → TiBr3* + Br*, with no saddle by assumption", "note": "Many starts of TiBr4* fell apart as they relaxed on the learned potential PET-MAD, so the simulation lets it split and rejoin with no saddle, beside any path that has one. DFT didn't test that.", "reaction_energy_eV": {"rev-vdW-DF2": -0.84, "r²SCAN+rVV10": -0.89, "optB88-vdW": -0.96, "RPBE": -1.28}}, {"step": "Br* + Si* → SiBr*", "times": "2", "rev-vdW-DF2": [1.38, 1.52, -3.2, -0.4, 1.6], "r²SCAN+rVV10": [1.57, 1.75, -5.7, -2.4, -0.1], "optB88-vdW": [1.38, 1.51, -3.1, -0.3, 1.7], "RPBE": [1.48, 1.62, -4.3, -1.3, 0.8], "bonds_at_the_saddle": "Si–Br 3.20 Å", "log10_prefactor": 13.0}, {"step": "SiBr* + Br* → SiBr2(g)", "times": "2", "note": "No minimum was found for SiBr2*, whose pieces stand for it.", "rev-vdW-DF2": [3.42, 3.42, -18.8, -12.7, -8.4], "r²SCAN+rVV10": [3.62, 3.62, -21.0, -14.4, -9.9], "optB88-vdW": [3.43, 3.43, -19.0, -12.8, -8.5], "RPBE": [2.43, 2.43, -8.3, -4.0, -1.0], "log10_prefactor": 17.4}]}, {"dose": "SiH2I2", "sum": "TiBr3* + 8 SiH2I2(g) → TiSi2(s) + 4 SiI4(g) + 8 H2(g) + 3 Br* + 2 Si*", "steps": [{"step": "TiBr3* → TiBr2* + Br*", "rev-vdW-DF2": [-0.2, 0.49, 7.2, 8.1, 8.8], "r²SCAN+rVV10": [-0.15, 0.56, 6.5, 7.5, 8.2], "optB88-vdW": [-0.21, 0.54, 6.6, 7.7, 8.4], "RPBE": [-0.21, 0.62, 5.8, 6.9, 7.7], "bonds_at_the_saddle": "Ti–Br 3.47 Å", "log10_prefactor": 12.4}, {"step": "SiH2I2(g) → SiH2I2*", "times": "8", "rev-vdW-DF2": [-2.29, 0.0, 4.7, 4.6, 4.6], "r²SCAN+rVV10": [-2.24, 0.0, 4.7, 4.6, 4.6], "optB88-vdW": [-2.28, 0.0, 4.7, 4.6, 4.6], "RPBE": [-0.97, 0.0, 4.7, 4.6, 4.6]}, {"step": "TiBr2* → TiBr* + Br*", "rev-vdW-DF2": [0.76, 0.95, 2.6, 4.3, 5.6], "r²SCAN+rVV10": [0.83, 1.04, 1.6, 3.5, 4.9], "optB88-vdW": [0.75, 0.96, 2.4, 4.2, 5.5], "RPBE": [0.72, 0.97, 2.3, 4.1, 5.4], "bonds_at_the_saddle": "Ti–Br 3.75 Å", "log10_prefactor": 12.7}, {"step": "SiH2I2* → SiH2I* + I*, with no saddle by assumption", "times": "8", "note": "Many starts of SiH2I2* fell apart as they relaxed on the learned potential PET-MAD, so the simulation lets it split and rejoin with no saddle, beside any path that has one. DFT didn't test that.", "reaction_energy_eV": {"rev-vdW-DF2": -1.09, "r²SCAN+rVV10": -1.14, "optB88-vdW": -1.1, "RPBE": -1.15}}, {"step": "SiH2I* → SiHI* + H*", "times": "4", "rev-vdW-DF2": [-0.2, 0.56, 7.6, 8.5, 9.2], "r²SCAN+rVV10": [-0.37, 0.46, 8.6, 9.4, 9.9], "optB88-vdW": [-0.14, 0.6, 7.1, 8.1, 8.8], "RPBE": [-0.21, 0.51, 8.1, 8.9, 9.5], "bonds_at_the_saddle": "Si–H 2.05 Å", "log10_prefactor": 13.4}, {"step": "SiH2I* → SiH2* + I*", "times": "4", "note": "Its lowest proposed path had no saddle. Any further barrier is the height of a pose on that path over the lowest one.", "rev-vdW-DF2": [-0.71, 0.0, 13.0, 13.1, 13.1], "r²SCAN+rVV10": [-0.92, 0.0, 13.0, 13.1, 13.1], "optB88-vdW": [-0.72, 0.0, 13.0, 13.1, 13.1], "RPBE": [-0.81, 0.0, 13.0, 13.1, 13.1], "log10_prefactor": 13.1}, {"step": "SiHI* → SiI* + H*", "times": "4", "rev-vdW-DF2": [-0.04, 0.35, 9.8, 10.4, 10.8], "r²SCAN+rVV10": [0.06, 0.42, 9.1, 9.8, 10.3], "optB88-vdW": [-0.04, 0.39, 9.4, 10.1, 10.6], "RPBE": [-0.02, 0.36, 9.7, 10.4, 10.8], "bonds_at_the_saddle": "Si–H 2.06 Å", "log10_prefactor": 13.5}, {"step": "TiBr* → Ti* + Br*", "rev-vdW-DF2": [0.63, 0.75, 4.3, 5.7, 6.7], "r²SCAN+rVV10": [0.69, 0.79, 3.9, 5.3, 6.4], "optB88-vdW": [0.61, 0.74, 4.4, 5.8, 6.7], "RPBE": [0.63, 0.76, 4.2, 5.6, 6.6], "bonds_at_the_saddle": "Ti–Br 3.44 Å", "log10_prefactor": 12.3}, {"step": "SiI* + I* → SiI2*", "times": "4", "note": "In DFT further bonds parted beyond its top.", "rev-vdW-DF2": [1.29, 1.29, -0.7, 1.7, 3.5], "r²SCAN+rVV10": [1.4, 1.4, -1.9, 0.8, 2.7], "optB88-vdW": [1.26, 1.26, -0.4, 2.0, 3.8], "RPBE": [1.21, 1.21, 0.1, 2.4, 4.1], "bonds_at_the_saddle": "Si–I 2.84 Å", "log10_prefactor": 13.1}, {"step": "SiI2* + I* → SiI3*", "times": "4", "rev-vdW-DF2": [0.37, 0.4, 8.4, 9.1, 9.6], "r²SCAN+rVV10": [0.46, 0.51, 7.2, 8.2, 8.8], "optB88-vdW": [0.44, 0.46, 7.8, 8.6, 9.2], "RPBE": [0.53, 0.56, 6.6, 7.7, 8.4], "bonds_at_the_saddle": "I–Si 3.16 Å", "log10_prefactor": 12.6}, {"step": "SiI3* + I* → SiI4(g)", "times": "4", "note": "No minimum was found for SiI4*, whose pieces stand for it.", "rev-vdW-DF2": [4.29, 4.29, -28.5, -20.7, -15.3], "r²SCAN+rVV10": [4.25, 4.25, -28.1, -20.4, -15.0], "optB88-vdW": [4.36, 4.36, -29.1, -21.2, -15.7], "RPBE": [2.66, 2.66, -11.1, -6.3, -3.0], "log10_prefactor": 17.1}, {"step": "SiH2* → SiH* + H*", "times": "4", "rev-vdW-DF2": [0.02, 0.31, 10.5, 11.0, 11.4], "r²SCAN+rVV10": [0.13, 0.35, 10.1, 10.7, 11.1], "optB88-vdW": [0.03, 0.34, 10.2, 10.7, 11.2], "RPBE": [0.09, 0.32, 10.4, 10.9, 11.3], "bonds_at_the_saddle": "Si–H 2.15 Å", "log10_prefactor": 13.7}, {"step": "SiH* → Si* + H*", "times": "4", "rev-vdW-DF2": [-0.06, 0.19, 11.5, 11.9, 12.1], "r²SCAN+rVV10": [-0.04, 0.22, 11.2, 11.6, 11.8], "optB88-vdW": [-0.04, 0.22, 11.2, 11.6, 11.8], "RPBE": [-0.04, 0.19, 11.6, 11.9, 12.1], "bonds_at_the_saddle": "Si–H 1.98 Å", "log10_prefactor": 13.5}, {"step": "2 H* → H2*", "times": "8", "rev-vdW-DF2": [0.09, 0.53, 7.7, 8.7, 9.4], "r²SCAN+rVV10": [0.08, 0.51, 8.0, 8.9, 9.5], "optB88-vdW": [0.07, 0.58, 7.2, 8.2, 9.0], "RPBE": [0.02, 0.5, 8.0, 8.9, 9.6], "bonds_at_the_saddle": "H–H 1.12 Å", "log10_prefactor": 13.3}, {"step": "H2* → H2(g)", "times": "8", "rev-vdW-DF2": [0.39, 0.39, 10.4, 10.9, 11.3], "r²SCAN+rVV10": [0.43, 0.43, 9.9, 10.5, 11.0], "optB88-vdW": [0.38, 0.38, 10.4, 11.0, 11.3], "RPBE": [0.17, 0.17, 12.7, 12.8, 12.9], "log10_prefactor": 14.3}, {"step": "Ti* → Ti(s)", "reaction_energy_eV": {"rev-vdW-DF2": -0.28, "r²SCAN+rVV10": -0.21, "optB88-vdW": -0.27, "RPBE": -0.27}}, {"step": "1/2 Ti(s) + Si* → 1/2 TiSi2(s)", "times": "2", "reaction_energy_eV": {"rev-vdW-DF2": -0.21, "r²SCAN+rVV10": -0.22, "optB88-vdW": -0.13, "RPBE": -0.18}}]}]}, "competing_reactions": {"fastest_steps_of_each_reactant_and_ligand": {"TiBr4*": [{"step": "TiBr4* → TiBr3* + Br*, with no saddle by assumption", "values": "as above"}, {"step": "TiBr4* → TiBr3* + Br*", "rev-vdW-DF2": [-0.84, 0.26, 9.7, 10.2, 10.6], "r²SCAN+rVV10": [-0.89, 0.33, 9.0, 9.7, 10.1], "optB88-vdW": [-0.96, 0.21, 10.3, 10.7, 11.0], "RPBE": [-1.28, 0.08, 11.6, 11.8, 11.9], "bonds_at_the_saddle": "Ti–Br 3.66 Å", "log10_prefactor": 12.5}, {"step": "TiBr4* + SiI3* → TiBr3* + SiBrI2* + I*", "note": "In DFT further bonds parted beyond its top. No minimum was found for SiBrI3*, whose pieces stand for it.", "rev-vdW-DF2": [-0.82, 1.01, 1.8, 3.7, 5.0], "r²SCAN+rVV10": [-0.88, 1.13, 0.5, 2.6, 4.1], "optB88-vdW": [-0.93, 0.94, 2.5, 4.3, 5.5], "RPBE": [-1.26, 1.26, -0.8, 1.5, 3.1], "bonds_at_the_saddle": "Ti–Br 3.81 Å, Br–Si 3.31 Å", "log10_prefactor": 12.5}, {"step": "TiBr4* → TiBr4(g)", "rev-vdW-DF2": [3.56, 3.56, -19.7, -13.3, -8.8], "r²SCAN+rVV10": [3.77, 3.77, -22.0, -15.2, -10.4], "optB88-vdW": [3.51, 3.51, -19.2, -12.8, -8.4], "RPBE": [1.71, 1.71, 0.0, 3.0, 5.0], "log10_prefactor": 18.0}], "SiH2I2*": [{"step": "SiH2I2* → SiH2I* + I*", "rev-vdW-DF2": [-1.09, 0.08, 11.6, 11.7, 11.8], "r²SCAN+rVV10": [-1.14, 0.04, 12.1, 12.1, 12.2], "optB88-vdW": [-1.1, 0.1, 11.4, 11.6, 11.7], "RPBE": [-1.15, 0.07, 11.8, 11.9, 12.0], "bonds_at_the_saddle": "I–Si 3.33 Å", "log10_prefactor": 12.5}, {"step": "SiH2I2* → SiHI2* + H*", "rev-vdW-DF2": [-0.53, 0.33, 10.3, 10.9, 11.2], "r²SCAN+rVV10": [-0.53, 0.36, 10.1, 10.6, 11.1], "optB88-vdW": [-0.48, 0.4, 9.6, 10.3, 10.7], "RPBE": [-0.51, 0.37, 10.0, 10.6, 11.0], "bonds_at_the_saddle": "Si–H 2.12 Å", "log10_prefactor": 13.8}, {"step": "SiH2I2* → SiH2I2(g)", "rev-vdW-DF2": [2.29, 2.29, -6.8, -2.7, 0.1], "r²SCAN+rVV10": [2.24, 2.24, -6.3, -2.3, 0.5], "optB88-vdW": [2.28, 2.28, -6.8, -2.7, 0.2], "RPBE": [0.97, 0.97, 7.2, 8.8, 10.0], "log10_prefactor": 17.4}]}, "the_precursor_alone": {"about": "One dose and purge of the precursor on the clean face at 400 °C, in rev-vdW-DF2's simulation.", "gases_given_off_less_taken_up_per_nm2": {"TiBr4(g)": -2.5, "TiBr3(g)": 0.72, "SiBr2(g)": 0.039, "SiBr4(g)": 0.008}, "left_on_each_nm2": {"Si*": 4.4, "TiBr3*": 1.8, "TiBr2*": 0.97, "Br*": 0.38}, "doubt": "For its gases to leave at 400 °C, the model's crowding has to weaken their binding: TiBr3's by at least 1.9 eV. On a real face they may stay, or react in another way.", "one_of_its_routes": "TiBr4(g) → TiBr3* + Br*", "steps": [{"step": "TiBr4(g) → TiBr4*", "values": "as above"}, {"step": "TiBr4* → TiBr3* + Br*, with no saddle by assumption", "values": "as above"}]}, "by_thermodynamics": {"about": "Each reactant's most favourable overall reaction by itself or with the film, whatever its rate, among the calculated solids and this network's gases, by rev-vdW-DF2's free energy at 300 °C.", "TiBr4": "none", "SiH2I2": {"reaction": "1/2 TiSi2(s) + SiH2I2(g) → 2 Si(s) + 1/2 TiI4(g) + H2(g)", "electronic energy, and free energy at 200, 300 and 400 °C with each gas at 1 bar, in eV": {"rev-vdW-DF2": [-0.34, -0.53, -0.57, -0.6], "r²SCAN+rVV10": [-0.32, -0.51, -0.55, -0.59], "optB88-vdW": [-0.55, -0.74, -0.78, -0.82], "RPBE": [-0.18, -0.37, -0.41, -0.44]}, "agreement": "The functionals agree on the sign at 300 °C, where they differ by up to 0.37 eV, or 64% of its mean size."}}, "decomposition_in_the_gas": {"method": "Single points in Gaussian bases in our DFT code, on PBE0-D3(BJ) structures, for the single steps that a search with the learned potential OrbMol-v2 found likeliest. Saddles have transition-state theory's rates, and bonds that break without one a ceiling, from rejoining at every collision. The rates are for 10 Pa of the vapour in 100 Pa of N2, and are forward ones alone, so less is lost where the products rejoin. Surfaces, chains and routes of several steps aren't counted, and can be far faster. Against 5 measured rates of silanes' and aluminium alkyls' eliminations at high pressure, the rates were off by a mean factor of 18.1 in ωB97M-V, 19.8 in PBE0-D3(BJ) and 86.0 in r²SCAN-D4. As free-energy barriers, in ωB97M-V, 8 differences between them of over 0.2 eV (0.68 on average) were 29% off, and 100% had the right sign. So ωB97M-V missed our pass mark (tenfold, with differences under 50% off and 85% right in sign). No transition metal's rate was checked, nor the slowing at low pressure. These rates aren't in the simulation.", "TiBr4": {"fastest_at_400_°C": "TiBr4 → TiBr3 + Br", "doubts": ["Some of these results are doubtful; see the notes after them."], "log10 of a ceiling on the calculated channels' forward rate per second at 200, 300 and 400 °C": {"ωB97M-V": [-13.8, -9.1, -5.9], "PBE0-D3(BJ)": [-16.9, -11.6, -7.9], "r²SCAN-D4": [-20.5, -14.4, -10.3], "ωB97M(2)": [-18.9, -13.2, -9.3], "CCSD(T)": [-18.2, -12.6, -8.8]}, "notes_on_the_results": {"doubts": ["ωB97M-V's energy of TiBr4 → TiBr3 + Br is 44 kJ/mol below CCSD(T)'s 334 (both electronic), so the main value is unsure."]}}, "SiH2I2": {"fastest_at_400_°C": "SiH2I2 → SiHI + HI", "log10 of the calculated channels' forward rate per second at 200, 300 and 400 °C": {"ωB97M-V": [-13.2, -8.7, -5.7], "PBE0-D3(BJ)": [-14.2, -9.5, -6.2], "r²SCAN-D4": [-14.1, -9.3, -6.1], "ωB97M(2)": [-13.8, -9.3, -6.1], "CCSD(T)": [-13.5, -9.0, -5.8]}}}}, "simulated_growth": {"about": "Simulated every 25 °C. Growth is the metal's atoms a nm² in the last cycle, and counts from 0.15. It's unlimited, as in chemical vapour deposition, if it's over 30 or if a dose of the precursor by itself still deposits over a quarter as much after 200 to 1,900 s of it, on the shared steps, which lack any traps or routes that this cycle's add. That deposit may then still be changing, by tenfold or more. What one reactant deposits otherwise is named at about that share, and etching is a net loss of the metal. Such rates assume an endless supply of gas. Self-limited growth needn't be saturated, since the cycle may clear the residues that stop a reactant by itself. A window is where growth is self-limited, the metal's share of the deposit is within 9 at.% of the film's, the precursor doesn't go on depositing with its residues, and no foreign solid is named. One is named only if it's favoured at the end of every dose (in unlimited growth, of the precursor's), among the elements and the incomplete set of compounds, nearly all binary, that were calculated. The face also has to hold over one atom a nm² of each of its foreign elements, even if only in whole ligands, so a solid may be favoured within a window too. Of several, the one that gains most for each of its atoms is named, though another may be more stable. All four functionals put every checked deposition from a halide, a carbonyl or RuO4 too far uphill, by about half of its enthalpy's mean size, so a lack of growth, or etching, may be false even where they agree.", "doubt": "Up to 400 °C the film is etched as TiBr3 in only some functionals (400 °C in RPBE), so that may be their error. Whether rev-vdW-DF2 has a window rests on which adsorbates are assumed to crowd each other.", "rev-vdW-DF2": {"°C": [100, 150, 200, 250, 300, 350, 400], "Ti in a cycle": [0, 0, 0, 0, 0, 0.022, 0.28], "Si in a cycle": [0, 0, 0, 0, 0, 0.044, 0.56], "Ti from the precursor alone": [0, 0, 0, 0, 0, -0.16, "etches all within reach"], "at_375_°C_where_the_cycles_give_no_growth": {"left_on_each_nm2": {"Si*": 14, "TiBr3*": 2.5, "Br*": 0.23, "TiBr2*": 0.22}, "most_limiting_step": "TiBr* → Ti* + Br*, in the dose and purge of SiH2I2. Its barrier on the bare face is 0.75 eV. Made ten times faster both ways, it raises the growth a few cycles later from 0.081 to 0.26, the most of 32 tried that pile up no residue. Over the last 20 of 200 more cycles the mean growth is 0.26 with that haste, and 0.081 without. It makes a bare adatom, which real growth may not need."}}, "r²SCAN+rVV10": {"outcomes": {"50 to 450 °C": "no growth of TiSi2", "475 to 500 °C": "etching", "525 to 650 °C": "etching; a dose converts or removes nearly all of the main solid within reach, so the amounts may depend on that assumed depth"}, "°C": [100, 150, 200, 250, 300, 350, 400], "Ti in a cycle": [0, 0, 0, 0, 0, 0, -0.011], "Si in a cycle": [0, 0, 0, 0, 0, 0, -0.022], "Ti from the precursor alone": [0, 0, 0, 0, 0, -0.1, "etches all within reach"], "at_400_°C_where_the_cycles_give_no_growth": {"left_on_each_nm2": {"Si*": 14, "TiBr3*": 2.6, "Br*": 0.37, "TiBr2*": 0.062}}}, "optB88-vdW": {"outcomes": {"50 to 400 °C": "no growth of TiSi2", "425 to 450 °C": "self-limited growth", "475 to 525 °C": "self-limited growth; a dose converts or removes nearly all of the main solid within reach, so the amounts may depend on that assumed depth", "550 to 650 °C": "etching; a dose converts or removes nearly all of the main solid within reach, so the amounts may depend on that assumed depth"}, "°C": [100, 150, 200, 250, 300, 350, 400], "Ti in a cycle": [0, 0, 0, 0, 0, 0.01, 0.12], "Si in a cycle": [0, 0, 0, 0, 0, 0.02, 0.24], "Ti from the precursor alone": [0, 0, 0, 0, -0.0057, -0.23, "etches all within reach"], "at_400_°C_where_the_cycles_give_no_growth": {"left_on_each_nm2": {"Si*": 14, "TiBr3*": 2.4, "Br*": 0.56, "TiBr2*": 0.15}, "most_limiting_step": "TiBr* → Ti* + Br*, in the dose and purge of SiH2I2. Its barrier on the bare face is 0.74 eV. Made ten times faster both ways, it raises the growth a few cycles later from 0.12 to 0.39, the most of 33 tried that pile up no residue. Over the last 20 of 200 more cycles the mean growth is 0.39 with that haste, and 0.12 without. It makes a bare adatom, which real growth may not need."}}, "RPBE": {"outcomes": {"50 to 275 °C": "no growth of TiSi2", "400 °C": "etching", "425 to 650 °C": "etching; a dose converts or removes nearly all of the main solid within reach, so the amounts may depend on that assumed depth"}, "°C": [100, 150, 200, 250, 300, 350, 400], "Ti in a cycle": [0, 0, 0, 0, 0.16, 1.3, -1.2], "Si in a cycle": [0, 0, 0, 0, 0.32, 2.6, -2.4], "Ti from the precursor alone": [0, 0, 0, -0.015, "etches all within reach", "etches all within reach", "etches all within reach"], "at_275_°C_where_the_cycles_give_no_growth": {"left_on_each_nm2": {"Si*": 10, "TiBr3*": 1.3, "TiBr2*": 1.1, "SiI*": 1.0}, "most_limiting_step": "TiBr* → Ti* + Br*, in the dose and purge of SiH2I2. Its barrier on the bare face is 0.76 eV. Made ten times faster both ways, it raises the growth a few cycles later from 0.017 to 0.12, the most of 32 tried that pile up no residue. Over the last 20 of 200 more cycles the mean growth is 0.12 with that haste, and 0.017 without. It makes a bare adatom, which real growth may not need."}}, "rev-vdW-DF2, if every adsorbate crowds every other": {"50 to 425 °C": "no growth of TiSi2", "450 to 550 °C": "self-limited growth", "575 to 650 °C": "no growth of TiSi2"}}, "one_simulated_cycle": {"about": "Cycle 9 of rev-vdW-DF2's simulation at 400 °C, on each nm². Only the largest amounts are given.", "doses": [{"dose": "TiBr4", "gases_given_off_less_taken_up": {"TiBr4(g)": -1.1, "TiBr3(g)": 0.87, "SiBr2(g)": 0.78, "SiBr4(g)": 0.016}, "left_after_its_purge": {"Si*": 13, "TiBr3*": 2.6, "Br*": 0.29, "TiBr2*": 0.11}, "change_in_solids": {"TiSi2(s)": -0.04, "TiSi(s)": 0.031}}, {"dose": "SiH2I2", "gases_given_off_less_taken_up": {"SiH2I2(g)": -1600, "H2(g)": 1600, "SiI2(g)": 1600, "SiI4(g)": 0.83, "SiHI3(g)": 0.62, "HBr(g)": 0.3, "I2(g)": 0.25}, "left_after_its_purge": {"Si*": 14, "TiBr3*": 2.2, "Br*": 0.83, "TiBr2*": 0.18}, "change_in_solids": {"TiSi2(s)": 0.32, "TiSi(s)": -0.031}}]}, "simulated_window_up_to_400_°C": {"rev-vdW-DF2": "400 °C", "r²SCAN+rVV10": "none", "optB88-vdW": "none", "RPBE": "300 to 375 °C", "agreement": "The functionals disagree on whether there is one.", "rev-vdW-DF2, if every adsorbate crowds every other": "none", "rev-vdW-DF2, if the steps whose tops weren't found have no barrier": "400 °C", "rev-vdW-DF2, if a metal atom can join or leave the film with one halogen, as at a kink": "300 to 400 °C"}}